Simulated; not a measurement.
{"series": "Sc(cyclo[CCHCHCHCH])(Cp)* (Cp is cyclopentadienyl, C5H5), on the clean faces of conductors", "what_changes": "the face", "about": "These values are gathered from the members' own records, and the series may have further members that aren't given here. A pair of members is compared in the methods that have both. The methods disagree on it if two put it in opposite orders, each by more than any stated margin, and it's otherwise too close to tell if one is within that margin. Signs are counted likewise. A percentage is null where the mean size is within the margin. Agreement between methods doesn't show that they're right.", "quantities": [{"quantity": "the energy of Sc(solid) + 10 CH4(g) → Sc(cyclo[CCHCHCHCH])(Cp)* + 15.5 H2(g), in eV", "methods_and_checks": ["Plane-wave PAW DFT. rev-vdW-DF2 made the structures and vibrations, from starts that learned potentials proposed, and r²SCAN+rVV10, optB88-vdW and RPBE are single points on those structures. optB88-vdW is close kin to rev-vdW-DF2, so their agreement shows little, and RPBE has no dispersion, so it binds large fragments too weakly. A star marks what is adsorbed. Each fragment is alone in its cell on a clean face, where a film that grows is crowded and rough. Energies are electronic, with no zero-point energy unless they say so. Against 9 binding energies of H, O and small molecules on Ru, Rh and Ir, derived from measurements, the mean absolute error was 0.33 eV (29% of the mean size) in rev-vdW-DF2, 0.49 (43%) in r²SCAN+rVV10, 0.33 (29%) in optB88-vdW and 0.29 (25%) in RPBE. In rev-vdW-DF2, all of them were too strong. RPBE's error is mostly that of NH₃ and two alkanes, which it binds too weakly or not at all. In rev-vdW-DF2, 7 differences between them of over 0.2 eV (0.61 on average) were 25% off, and 100% had the right sign. So rev-vdW-DF2 missed our pass mark (0.2 eV and 25%, with differences under 50% off and 85% right in sign). Trends between faces are barely tested. No measured case had a halogen, a precursor or a large ligand, or was on Mo or a compound. In all 26 whole reactions that were checked against tabulated enthalpies (of metal halides, carbonyls and RuO₄), all four methods put the way from the gaseous precursor to the film too far uphill, by a mean 1.6 to 1.9 eV a molecule (47% to 57% of the mean size). Their spread doesn't show this error, and how it's shared among the steps is unknown."], "members": [{"member": "Al₃Sc(111)", "rev-vdW-DF2": 8.0, "r²SCAN+rVV10": 9.22, "optB88-vdW": 7.89, "RPBE": 10.77}, {"member": "ScSi(010)", "rev-vdW-DF2": 7.73, "r²SCAN+rVV10": 8.99, "optB88-vdW": 7.58, "RPBE": 10.69}], "agreement": {"margin": 0.05, "all methods but RPBE": {"on_each_member's_sign": {"agree": 2, "disagree": 0}, "on_each_pair's_order": {"agree": 1, "disagree": 0}}, "all methods": {"on_each_member's_sign": {"agree": 2, "disagree": 0}, "on_each_pair's_order": {"agree": 1, "disagree": 0}}, "r²SCAN+rVV10 against rev-vdW-DF2": {"on_each_member's_sign": {"agree": 2, "disagree": 0}, "on_each_pair's_order": {"agree": 1, "disagree": 0}, "mean_difference": 1.24, "mean_absolute_difference_as_percent_of_the_mean_size": 15.8, "mean_absolute_difference_in_changes_between_members_as_percent_of_their_mean_size": 14.8}, "optB88-vdW against rev-vdW-DF2": {"on_each_member's_sign": {"agree": 2, "disagree": 0}, "on_each_pair's_order": {"agree": 1, "disagree": 0}, "mean_difference": -0.13, "mean_absolute_difference_as_percent_of_the_mean_size": 1.7, "mean_absolute_difference_in_changes_between_members_as_percent_of_their_mean_size": 14.8}, "RPBE against rev-vdW-DF2": {"on_each_member's_sign": {"agree": 2, "disagree": 0}, "on_each_pair's_order": {"agree": 1, "disagree": 0}, "mean_difference": 2.86, "mean_absolute_difference_as_percent_of_the_mean_size": 36.4, "mean_absolute_difference_in_changes_between_members_as_percent_of_their_mean_size": 70.4}}}]}